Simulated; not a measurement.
{"formula": "SrGaSb", "space_group": "Pnma", "property": "plasma frequency and Fermi velocity", "method": {"name": "r²SCAN+rVV10", "program": "The DFT code and BoltzTraP2 26.3.1", "known_error": "In our tests on 28 metals, its plasma frequencies missed the measured ones by 13% in the median and were mostly too high, most of all in the magnets Fe and FeSn, at 1.7 and 2.6 times the measured."}, "notes": ["BoltzTraP2 interpolated the bands from 13514 irreducible k-points. The sums over the Fermi surface are at 300 K, without spin–orbit coupling. The plasma frequency is Drude's, unscreened. All electrons are taken to have one mean free path λ, which isn't calculated. Correlations that make electrons heavier are left out."], "caution": "Some of these results are doubtful; see the notes after them.", "values": {"plasma_frequency_eV": 0.97, "rms_fermi_velocity_1e5_m_per_s": 4.55, "resistivity_times_mean_free_path_1e-16_ohm_m2": 260, "lowest_plasma_frequency_eV": 0.62, "highest_plasma_frequency_eV": 1.37, "resistivity_times_mean_free_path_along_best_axis_1e-16_ohm_m2": 142, "resistivity_times_mean_free_path_along_worst_axis_1e-16_ohm_m2": 564}, "structure": {"cell": {"a": 8.164, "b": 4.831, "c": 9.177}, "sites": [["Sr", "4c", 0.1118, 0.25, 0.1738], ["Ga", "4c", 0.4934, 0.25, 0.9386], ["Sb", "4c", 0.1699, 0.25, 0.8211]], "relaxed_in": "r²SCAN+rVV10", "starting_structure": "a calculated one from the Alexandria database"}, "ground_state": {"method": "r²SCAN+rVV10", "program": "dft", "energy_above_hull_meV_per_atom": 55, "magnetic_order": "none"}, "notes_on_the_results": {"notes": ["The plasma frequency is 1.37 eV along b, 0.76 along c and 0.62 along a, with a root mean square of 0.97. On their own k-mesh, these sums have 0.053 states per eV and atom at the Fermi level.", "The resistivity times λ is 142 × 10⁻¹⁶ Ω m² along b, 364 along c and 564 along a, with a harmonic mean of 260.", "In this method it has few carriers, whose number rests on a slight overlap of the bands, so these figures are only rough."]}, "run_times": {"this_property": ["r²SCAN+rVV10 single point with band energies, 21 runs (12 atoms, 144 k-points): from 15 s (bands at 52 k-points) to 2.5 min (bands at 1,931 k-points) on 16 vCPUs, summing to 17 min.", "BoltzTraP2, band interpolation and Boltzmann transport, 5 runs (12 atoms, 5 bands): from 2 s (52 irreducible k-points) to 15 s (1,792 irreducible k-points) on 4 vCPUs (Intel Xeon), summing to 24 s.", "BoltzTraP2, band interpolation and Boltzmann transport, 2 runs (12 atoms, 5 bands): 86 s (4,920 irreducible k-points) and 13 min (13,514 irreducible k-points) on 32 vCPUs.", "Together these used 12 vCPU-hours."]}}